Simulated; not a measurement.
{"formula": "Rb2NaIrO6", "space_group": "Fm-3m", "property": "Mössbauer parameters", "of": {"nucleus": "193Ir"}, "method": {"name": "r²SCAN", "program": "dft", "known_error": "In our tests its isomer shifts missed 7 measured ones by 0.12 mm/s on average, of a range of 2.5, but none was in an alloy."}, "notes": ["The parameters are for atoms at rest. They are calculated with harder PAW data than usual. Velocities are for the γ ray of 73 keV.", "The isomer shift is against Ir metal, from the density at the nucleus by a straight line that is fitted to the measured shifts of 7 sites. So few sites make the known error itself unsure, and five of them are complex ions, which we calculated in salts of our own choice.", "The values leave out spin–orbit coupling."], "caution": "The crystal's structure or ground state is in some doubt; see the notes after the results.", "structure": {"cell": {"a": 8.432}, "sites": [["Rb", "8c", 0.25, 0.25, 0.25], ["Na", "4a", 0, 0, 0], ["Ir", "4b", 0.5, 0.5, 0.5], ["O", "24e", 0.2819, 0, 0]], "relaxed_in": "r²SCAN", "starting_structure": "a calculated one from the Alexandria database"}, "values": {"sites": {"Ir": {"isomer_shift_mm_per_s": 3.29, "quadrupole_splitting_mm_per_s": 0}}}, "ground_state": {"method": "r²SCAN", "program": "dft", "energy_above_hull_meV_per_atom": 73, "magnetic_order": "none"}, "notes_on_the_results": {"notes": ["By Löwdin's projections, Ir's d orbitals hold 6.26 electrons. These counts move charge from anions to cations, so they compare only between sites with like neighbours, and to about 0.03 electron.", "The remaining notes are on the crystal's structure and ground state.", "In our tests on compounds of Rh, Ir, Pd, Pt or Au with oxygen or a halogen, so narrow a gap in r²SCAN was typically 45 to 65% narrower than HSE06's, which may itself be too wide."]}, "run_times": {"this_property": ["r²SCAN single point with electric field gradients (10 atoms, 7×7×7 k-mesh, 800 eV cutoff): 17 s on 4 vCPUs (Intel Xeon).", "r²SCAN single point (10 atoms, 7×7×7 k-mesh): 8 s on 4 vCPUs (Intel Xeon).", "Together these used 1.7 vCPU-minutes."]}}